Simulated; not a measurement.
{"formula": "RbH2PO3", "space_group": "P2_1/c", "property": "point defect", "of": {"defect": "Cl on O's site", "site": ["O", "4e", 0.4497, 0.5149, 0.847]}, "method": {"name": "r²SCAN supercell at one k-point, searched from several starting structures in PBEsol, corrected for its size, and set against HSE06's band edges", "program": "VASP 6.6.1, with our DFT code for the band edges and the permittivity, and pydefect 0.10.1 for the correction"}, "notes": ["The remaining notes are on the crystal's structure and ground state.", "The gap in r²SCAN is typically 20 to 30% too narrow, by our tests."], "caution": "Some of these results are doubtful; see the notes after them.", "structure": {"cell": {"a": 7.547, "b": 8.695, "c": 12.535, "beta": 102.59}, "sites": [["Rb", "4e", 0.0531, 0.0192, 0.2305], ["Rb", "4e", 0.3992, 0.2408, 0.4875], ["H", "4e", 0.1945, 0.5906, 0.0187], ["H", "4e", 0.2676, 0.5916, 0.5487], ["H", "4e", 0.2357, 0.1505, 0.6931], ["H", "4e", 0.3704, 0.6384, 0.2444], ["P", "4e", 0.0719, 0.715, 0.0027], ["P", "4e", 0.4738, 0.5022, 0.2529], ["O", "4e", -0.0008, 0.7368, 0.1036], ["O", "4e", 0.062, 0.1891, 0.604], ["O", "4e", 0.1943, 0.6436, 0.4815], ["O", "4e", 0.3297, 0.1291, 0.7612], ["O", "4e", 0.395, 0.0052, 0.1374], ["O", "4e", 0.4497, 0.5149, 0.847]], "relaxed_in": "r²SCAN", "starting_structure": "a measured one from the Crystallography Open Database"}, "values": {"stable_charges": null, "transition_levels": null, "formation_energy_with_fermi_level_at_valence_band_top_eV": null, "formation_energy_with_fermi_level_in_mid_gap_eV": null}, "ground_state": {"method": "r²SCAN", "program": "our DFT code", "energy_above_hull_meV_per_atom": 4, "magnetic_order": "none"}, "notes_on_the_results": {"notes": ["Charges from +1 to −3 were calculated, in a supercell of 112 atoms whose images lie 11.5 Å apart. There, at one mean-value k-point, away from Γ, VASP relaxed 19 defect structures with PBEsol, and then, with r²SCAN, the best at each charge that the defect held. A relaxation stops, often at its first step in the second functional, once it is predicted to gain under 4 meV more in the first or 8 meV in the second, and that gain is counted. One that runs out of steps may have up to 50 meV left. The size correction (after Kumagai and Oba) uses a static permittivity of 4.7 to 5.6 by axis. Of three sites it is on the one that is lowest at a charge of +1, by 0.15 and 0.25 eV in PBEsol. Its other charges were started only there, and on another site its levels may differ. Of the six sites that O has, only three were calculated.", "The band edges are HSE06's, by our DFT code, 8.1 eV apart. Aligned by the mean electrostatic potential, HSE06's valence-band top lies 0.77 eV below r²SCAN's, and its conduction-band bottom 0.25 eV above r²SCAN's, whose gap is 7.08 eV with the supercell's settings. Unless it is said below, a deep level stays put while those edges move, so its depth changes by that edge's shift.", "The defect's levels aren't settled, since at a charge of −3 the whole cell rearranged. Started from the same rearrangement, the perfect supercell gains nothing that matters in PBEsol, so the rearrangement is the defect's own, and reaches too far for this cell.", "The study goes on without counting those runs of the defect, so none of the numbers below is settled. That leaves no calculated state at a charge of −3, though one there may be stable. It may lie far lower, so any formation energy below may be far too high, and any charge beyond those that were calculated is a guess. As the Fermi level rises through the gap, the defect's charge goes from +1 to −1, then −2. (+1/−1) lies 4.37 eV above the valence-band top and 3.73 eV below the conduction-band bottom. It takes more than one electron at once (negative U), and there the charge 0 lies 0.17 eV higher. (−1/−2) lies 7.50 eV above the valence-band top and 0.60 eV below the conduction-band bottom. A missing state could only deepen the donor level.", "At a charge of +1, it has 1 P at 2.07 Å, where O had 1 P at 1.50 Å, and lies 0.4 Å off the site, and one H atom has moved 0.7 Å away from the defect's site. At a charge of −1, it has 3 H at 2.52 to 3.35 Å, 3 Rb at 2.97 to 3.40 Å and 2 P at 3.11 to 3.32 Å, where O had 1 P at 1.50 Å, 1 H at 2.79 Å and 3 Rb at 2.90 to 3.05 Å, and lies 1.5 Å off the site, and one H atom has moved 1.0 Å away from the defect's site. At a charge of −2, with one unpaired electron and 62% of the atoms' spin on one P and one O, it has 2 H at 2.45 to 2.64 Å, 3 Rb at 3.04 to 3.38 Å and 2 P at 3.22 to 3.34 Å, where O had 1 P at 1.50 Å and 2 Rb at 2.90 to 3.05 Å, and lies 2.0 Å off the site, and one O atom has moved 0.9 Å away from the defect's site.", "Formation energy, not settled: 2.33 eV with the Fermi level in mid-gap (−1.72 eV at the valence-band top and −1.69 eV at the conduction-band bottom), with chemical potentials, counted from the elements at 0 K, of −2.52 eV for Cl and −3.41 eV for O, in equilibrium with solid PH₃ from our own calculations, solid Rb₂HPO₃ (structure by analogy), solid RbH₂PO₄ from the Materials Project, solid RbCl from the Materials Project and solid RbPO₃ from the Materials Project. By these energies the crystal can't form from H₂ and O₂ at 1000 K and 1 bar (−0.71 eV for H and −1.10 eV for O), so, of the growths that its competing phases allow, the one that needs the least of those gases is taken, whether or not it is the best. Where the energy is below zero, the defect would form until it had moved the Fermi level. These energies put the crystal 4 meV per atom above its competing phases of other formulas, which is within the functional's error, so it is taken as level with them, which narrows the chemical potentials' range or fixes them.", "At a charge of −1 the defect can capture a hole from the valence-band top, which frees 4.20 eV. Its luminescence isn't settled, since its levels aren't, so these numbers are only for information. The atoms then move, by 7.8 amu^½ Å in mass-weighted distance, and give 1.86 eV to phonons, so the emission peaks at 2.33 eV. Of that relaxation, 0.39 eV is the correction for the cell's size, mostly for the ions' polarisation beyond it. The motion and its forces are only those within the cell. By the forces that set off that motion, the phonons' mean energy is 95 meV, and so the Huang–Rhys factor is 20. That makes the band 0.99 eV wide at half its height in the cold, and 1.02 eV at 300 K. The two states' parabolas cross 0.73 eV up, which is the classical barrier to capture without light. Any error in HSE06's gap passes into these energies. This capture is at the level (0/−1), 4.20 eV above the valence-band top and 3.90 eV below the conduction-band bottom. That isn't among the levels above, since the state at a charge of 0 misses being stable by 0.17 eV where it comes nearest. In that state, with one unpaired electron and 67% of the atoms' spin on one P and one Cl, it has 1 P at 2.55 Å, 3 H at 2.70 to 3.21 Å, 3 Rb at 3.07 to 3.24 Å and 1 O at 3.08 Å, where O had 1 P at 1.50 Å, 1 O at 2.57 Å, 1 H at 2.79 Å and 3 Rb at 2.90 to 3.05 Å, and lies 0.8 Å off the site, and one H atom has moved 0.8 Å away from the defect's site.", "At a charge of −3 at least one starting structure didn't settle, or rearranged the whole cell, and is left out.", "These further numbers aren't settled. A state at a charge of −3 isn't counted, since the whole cell rearranged. If it is counted, then by r²SCAN's own states, at +1, 0, −1, −2 and −3, (−1/−3) lies 1.77 eV below the conduction-band bottom.", "At a charge of −2 it has moved so far that it is really an interstitial beside a vacancy. Only the nearest neighbours are listed, so longer bonds may be left out."], "on_the_method": {"known_error": "Twenty donors' levels were 0.15 eV from measured ones on average, but the seven deeper than 0.1 eV were 0.4 off and the worst 1.4; formation energies were 0.5 eV off for Schottky and Frenkel pairs, nearly all in halides, and a like calculation of neutral oxygen vacancies was 0.8 eV off."}}, "run_times": {"this_property": ["Our DFT code, r²SCAN single point (56 atoms, 12 k-points): 10 s on 16 vCPUs (AMD EPYC).", "Our DFT code, HSE06 single point with band energies (56 atoms, 12 k-points, bands at 2 k-points): 3.8 min on 32 vCPUs (AMD EPYC).", "Our DFT code, r²SCAN single point with band energies (56 atoms, 24 k-points, bands at 4 k-points): 12 s on 16 vCPUs (AMD EPYC).", "Our DFT code, r²SCAN DFPT Γ-point phonons, permittivity and Born charges with their ground state (56 atoms, 12 k-points, further k-points of its own for the field's response): 2.8 min on 16 vCPUs (AMD EPYC).", "pydefect, finite-size charge corrections, 25 runs: 2 to 4 s each on 4 vCPUs, summing to 66 s.", "Its runs, timed or not, include those on the perfect crystal, and any on an element, but not those behind its hull of competing phases."]}}